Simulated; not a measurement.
{"material": "amorphous As₂₃Se₄₂Te₃₅", "family": "selector and phase-change alloys", "design": {"base": "Se", "second": "As", "second_percent": 23, "third": "Te", "third_percent": 35, "fourth": null, "fourth_percent": 0}, "nominal_atomic_percent": {"As": 23.0, "Se": 42.0, "Te": 35.0}, "method": "One cell of this glass, which learned potentials quenched from the melt and DFT then relaxed. One cell's values scatter about the glass's. The melts were cooled under a load, which was chosen to bring six trial glasses near their measured densities. So fast a quench leaves more disorder than a real glass has, and the composition may really crystallise or unmix. VASP then calculated the cells in r²SCAN+rVV10 at one k-point, without spin. A cell counts as relaxed if no force is over 0.15 eV/Å. A learned potential proposes how the ions follow a strain or a field, and directions in which it slides are pinned. That can leave one cell's modulus a fifth too high. The moduli are Voigt's averages, an upper bound. Neighbours are counted within 0.4 Å of the sum of their covalent radii but not across four-membered rings, and their means are over the atoms. The mean bond length averages each kind of bond's median. The formation energy is from the elements' crystals and molecules, whose runs had their own cutoff and k-meshes, with no correction. The electrons' responses are plain r²SCAN's. The spectrum is of independent electrons on a finer mesh, with the empty bands raised by HSE06's shift. Tauc's line is fitted where α is 100,000 to 400,000 per cm. The index is at 1550 nm, from that spectrum alone. The index leaves out the defects' absorption, below the Tauc gap or under 0.25 eV in r²SCAN. A nearly gapless cell's index can be a fifth from the others'.", "check_against_measurements": {"summary": "Against measurements on chalcogenide films and glasses, this method's mean error, and its root-mean-square error in a change, were: density 3% low and 4% (32 cases, and 1 with no value); Young's modulus 14% low and 20% (32 cases); index 7% high and 11% (18 cases); dielectric constant κ 4% high and 24% (8 cases, and 2 with no value); Tauc gap 22% low and 29% (27 cases). Over amorphous materials of all sorts, they were 1% high and 2% for 50 bond lengths, and 1% high and 13% for 53 coordination numbers. Between like materials the Tauc gap did no better than predicting no change. There were too few cases to judge dielectric constant κ. No formation energy or thermal conductivity was compared.", "properties": {"density": {"bar": "met", "least_change_taken_as_resolved": "10%"}, "Young's modulus": {"bar": "missed, with an error in a change of 20%, against a bar of 13% and 44% for predicting no change", "least_change_taken_as_resolved": "22%"}, "refractive index": {"bar": "missed, with an error in a change of 11%, against a bar of 3.5% and 22% for predicting no change", "least_change_taken_as_resolved": "13%"}, "mean bond length": {"bar": "missed, with an error in a change of 2.7% among films, against a bar of 2% and 22% for predicting no change", "least_change_taken_as_resolved": "4%"}, "mean coordination number": {"bar": "missed, with an error in a change of 13% (15% among films), against a bar of 10% and 69% for predicting no change", "least_change_taken_as_resolved": "17%"}}, "failed": {"Tauc gap, between like materials": "an error in a change of 29%, against a bar of 9% and 24% for predicting no change"}}, "atoms_in_the_cell": {"As": 22, "Se": 41, "Te": 34}, "density_g_per_cm3": 5.04, "youngs_modulus_gpa": 17.612, "mean_coordination": 2.268, "mean_bond_length_angstrom": 2.548, "formation_energy_ev_per_atom": 0.031, "bulk_modulus_gpa": 14.853, "shear_modulus_gpa": 6.762, "failures": [], "structure_from_the_learned_potential": {"cubic_cell_side_angstrom": 14.466, "positions_angstrom": {"As": [[12.552, 3.416, 6.162], [13.41, 4.134, 2.977], [10.792, 9.411, 10.27], [11.532, 12.455, 0.094], [0.258, 11.716, 13.052], [2.882, 9.133, 13.088], [2.964, 12.36, 8.48], [8.145, 9.41, 13.128], [11.122, 9.228, 6.694], [13.525, 2.245, 14.449], [14.023, 6.492, 10.064], [6.056, 6.233, 0.967], [14.402, 9.3, 0.943], [0.488, 3.209, 11.492], [7.121, 2.286, 10.714], [8.827, 13.919, 12.575], [14.232, 9.869, 8.809], [8.96, 6.14, 10.489], [3.303, 9.745, 5.092], [1.886, 6.387, 7.224], [9.434, 3.718, 8.08], [3.789, 1.756, 11.291]], "Se": [[9.286, 8.045, 9.009], [1.362, 2.462, 13.645], [11.423, 10.515, 4.615], [1.222, 8.242, 9.933], [11.081, 10.987, 8.389], [11.289, 2.99, 2.81], [9.818, 14.345, 10.171], [10.895, 5.073, 6.611], [5.24, 3.699, 11.034], [7.612, 2.923, 5.299], [10.556, 4.372, 10.13], [7.481, 4.707, 2.172], [3.941, 5.64, 8.248], [11.081, 14.378, 13.136], [3.069, 11.098, 10.471], [7.116, 5.802, 13.232], [1.753, 7.724, 0.198], [13.691, 14.288, 7.894], [1.276, 8.659, 4.188], [13.308, 9.687, 13.321], [5.661, 0.304, 10.763], [1.312, 11.076, 7.277], [11.091, 1.893, 4.924], [13.149, 4.575, 0.632], [0.833, 2.156, 2.552], [13.809, 13.128, 0.43], [4.095, 4.796, 0.752], [9.465, 10.917, 11.75], [0.617, 5.548, 12.043], [13.648, 11.272, 4.178], [4.993, 9.408, 3.423], [7.628, 5.197, 8.402], [0.325, 4.941, 8.328], [5.342, 3.696, 5.207], [4.626, 9.804, 0.161], [13.522, 12.291, 11.113], [12.535, 7.87, 1.451], [4.565, 0.843, 7.613], [12.731, 2.598, 12.147], [13.441, 8.368, 7.158], [10.495, 13.383, 2.103]], "Te": [[7.764, 1.209, 3.406], [12.815, 6.859, 3.751], [9.374, 12.979, 6.178], [12.343, 1.944, 8.396], [5.29, 11.345, 7.245], [2.687, 12.274, 4.488], [6.011, 8.184, 10.453], [2.705, 14.321, 0.765], [8.395, 9.918, 5.38], [4.067, 1.481, 5.236], [5.3, 0.955, 14.214], [9.542, 5.367, 14.015], [2.253, 6.566, 3.144], [3.035, 13.03, 12.245], [9.136, 6.755, 2.346], [0.473, 0.958, 4.744], [5.206, 2.737, 1.899], [5.275, 7.002, 4.201], [0.748, 14.15, 10.041], [10.95, 7.097, 12.44], [1.937, 4.676, 5.193], [2.569, 1.95, 8.856], [7.985, 13.923, 8.502], [4.447, 12.909, 2.434], [4.003, 7.012, 11.933], [6.993, 11.365, 9.399], [4.961, 7.964, 7.849], [8.674, 9.952, 1.209], [8.104, 7.207, 5.036], [12.744, 13.763, 4.423], [6.063, 11.149, 13.028], [8.229, 12.759, 0.968], [8.017, 1.945, 13.248], [6.969, 13.471, 4.889]]}}, "structure_relaxed_by_dft": {"cubic_cell_side_angstrom": 14.485, "positions_angstrom": {"As": [[12.608, 3.31, 6.101], [13.139, 4.348, 2.869], [10.842, 9.464, 10.335], [11.352, 12.362, 0.191], [0.098, 11.847, 13.026], [2.872, 9.121, 13.073], [2.959, 12.48, 8.548], [8.008, 9.391, 13.134], [11.153, 9.283, 6.73], [13.498, 2.436, 0.001], [14.026, 6.538, 10.048], [6.29, 6.149, 0.623], [0.082, 9.334, 0.871], [0.355, 3.23, 11.463], [7.112, 2.319, 10.703], [8.763, 13.886, 12.574], [14.304, 9.816, 8.872], [9.182, 6.188, 10.514], [3.335, 9.677, 5.169], [1.855, 6.33, 7.295], [9.715, 3.861, 8.017], [3.824, 1.749, 11.471]], "Se": [[9.381, 8.104, 9.046], [1.279, 2.491, 13.602], [11.369, 10.587, 4.652], [1.358, 8.127, 9.789], [11.18, 11.048, 8.453], [10.954, 3.308, 2.77], [9.755, 14.449, 10.283], [11.064, 5.127, 6.41], [5.3, 3.738, 11.044], [7.533, 3.052, 5.339], [10.914, 4.619, 9.98], [7.52, 4.749, 2.161], [3.958, 5.547, 8.175], [10.977, 14.328, 13.298], [3.106, 11.319, 10.639], [7.457, 5.283, 13.129], [1.773, 7.65, 0.16], [13.83, 14.323, 7.745], [1.369, 8.696, 4.034], [13.461, 9.692, 13.236], [5.613, 0.287, 10.876], [1.297, 11.141, 7.396], [11.145, 1.941, 4.719], [13.243, 4.828, 0.527], [1.471, 1.604, 2.502], [13.633, 13.03, 0.52], [4.246, 4.787, 0.495], [9.387, 10.908, 11.777], [0.583, 5.553, 12.018], [13.635, 11.263, 4.245], [5.07, 9.548, 3.533], [7.805, 5.155, 8.365], [0.197, 4.909, 8.34], [5.253, 3.758, 5.182], [4.472, 9.951, 0.215], [13.364, 12.442, 11.103], [12.548, 8.124, 1.453], [4.638, 1.013, 7.814], [12.619, 2.627, 12.241], [13.52, 8.452, 7.1], [10.302, 13.249, 2.186]], "Te": [[7.79, 1.313, 3.477], [12.814, 6.904, 3.667], [9.43, 12.918, 6.296], [11.92, 1.529, 8.015], [5.222, 11.317, 7.418], [2.596, 12.194, 4.723], [6.073, 8.073, 10.415], [2.435, 14.129, 1.114], [8.375, 9.9, 5.485], [4.025, 1.537, 5.44], [5.416, 0.981, 14.265], [9.907, 5.142, 13.985], [2.32, 6.518, 3.166], [2.887, 13.389, 12.186], [9.293, 6.654, 2.279], [0.594, 0.72, 4.802], [5.131, 2.812, 1.859], [5.397, 7.1, 4.053], [0.669, 14.251, 10.028], [10.991, 7.173, 12.48], [1.699, 4.684, 5.177], [2.574, 2.005, 9.053], [7.968, 13.852, 8.534], [4.377, 13.098, 2.772], [4.176, 7.034, 12.107], [7.035, 11.288, 9.48], [4.845, 7.948, 7.892], [8.585, 9.807, 1.202], [8.236, 7.207, 4.948], [12.803, 13.774, 4.25], [6.008, 11.224, 13.135], [8.064, 12.607, 0.996], [7.973, 1.89, 13.291], [7.09, 13.574, 4.959]]}}, "run_times": ["melt and quench on a learned NEP in LAMMPS, and an anneal on PET-MAD-S 1.6, 6 runs (97 to 103 atoms): 659 to 716 s each on 4 vCPUs (Intel Xeon).", "r²SCAN+rVV10 relaxation in VASP, 6 runs (97 to 103 atoms): 674 to 3,077 s each on 16 vCPUs (AMD EPYC).", "r²SCAN response to a field in VASP, 2 runs (97 to 103 atoms): 2,668 to 5,653 s each on 16 vCPUs (AMD EPYC).", "r²SCAN+rVV10 force constants in VASP, 2 runs (97 to 103 atoms): 630 to 1,060 s each on 16 vCPUs (AMD EPYC).", "r²SCAN+rVV10 elastic constants in VASP, 6 runs (97 to 103 atoms): 956 to 2,371 s each on 16 vCPUs (AMD EPYC).", "HSE06 levels in VASP, 4 runs (97 to 103 atoms): 215 to 267 s each on 16 vCPUs (AMD EPYC, Intel Xeon).", "r²SCAN optical spectrum in VASP, 4 runs (97 to 103 atoms): 507 to 1,083 s each on 16 vCPUs (AMD EPYC, Intel Xeon).", "r²SCAN response to a field in VASP, with no result, 2 runs: 78 to 176 s each on 16 vCPUs (AMD EPYC, Intel Xeon)."]}